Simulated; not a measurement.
{"formula": "NH4Gd(C2O4)2·H2O", "space_group": "P2/c", "property": "magnetic ground state among collinear orders", "method": {"name": "r²SCAN+rVV10", "program": "dft", "known_error": "On compounds whose moments are Gd's in our tests, it told rightly whether a magnet has a net moment or is an antiferromagnet in 74 of 88, and gave a net moment to 14 of the 68 antiferromagnets. Its competing phases and elements may have used one too. Put on one zero, their energies agreed within 0.13 meV per atom in nine of ten, but about one magnetic run in fifty ended in another state."}, "notes": ["The moments are spins alone, and a site's is that within a sphere whose radius is about 0.4 of its atom's shortest bond.", "The gap in r²SCAN+rVV10 is typically 20 to 30% too narrow, by our tests."], "caution": "Some of these results are doubtful; see the notes after them.", "structure": {"cell": {"a": 8.024, "b": 6.019, "c": 12.01, "beta": 131.31}, "sites": [["N", "2e", 0, 0.01, 0.25], ["H", "4g", 0.047, 0.0867, 0.7037], ["H", "4g", 0.1324, 0.1077, 0.3328], ["H", "4g", 0.3891, 0.1114, 0.1669], ["Gd", "2f", 0.5, 0.6269, 0.25], ["C", "4g", 0.0332, 0.3878, 0.9868], ["C", "4g", 0.4164, 0.4056, 0.4507], ["O", "2f", 0.5, 1.0152, 0.25], ["O", "4g", 0.1195, 0.2549, 0.6046], ["O", "4g", 0.2356, 0.3558, 0.0584], ["O", "4g", 0.3233, 0.4084, 0.3167], ["O", "4g", 0.3848, 0.2631, 0.5117]], "relaxed_in": "r²SCAN+rVV10", "starting_structure": "a calculated one from the Materials Project"}, "values": {"magnetic_order": "ferromagnetic", "kind_of_order_is_decided_in_this_method": false, "net_moment_μB_per_formula_unit": 7.0, "magnetisation_T": 0.37, "site_moments_μB": {"Gd": 6.88}, "list_of_orders": [{"order": "spins opposed in none of the Gd–Gd pairs at 6.02 Å, all at 6.20 Å and all at 6.26 Å", "energy_meV_per_magnetic_atom": -0.1}, {"order": "spins opposed in all of the Gd–Gd pairs at 6.02 Å, all at 6.20 Å and all at 6.26 Å", "energy_meV_per_magnetic_atom": -0.1}, {"order": "spins opposed in none of the Gd–Gd pairs at 6.02 Å, none at 6.20 Å and all at 6.26 Å", "energy_meV_per_magnetic_atom": 0.0}, {"order": "spins opposed in all of the Gd–Gd pairs at 6.02 Å, none at 6.20 Å and all at 6.26 Å", "energy_meV_per_magnetic_atom": 0.0}, {"order": "parallel spins", "energy_meV_per_magnetic_atom": 0}]}, "ground_state": {"method": "r²SCAN+rVV10", "program": "dft", "energy_above_hull_meV_per_atom": 41}, "notes_on_the_results": {"notes": ["By their coarse meshes of k-points, the list's energies can be several meV off.", "The lowest orders that were compared lie within 1 meV per magnetic atom of each other, so in this method the crystal would order only below about 10 K, if at all, unless other pairs of spins couple more strongly.", "The magnetic order is undecided, since the lowest states are too close to rank with confidence. One of them has opposed spins and no net moment, and the values are for another.", "No state is clearly lower than this one, of those found from ten collinear starts. The list's distances and energies, per Gd, are from rougher runs with fewer k-points, on the structure relaxed from parallel spins. With the full k-points, and relaxed only where that promised a gain, the best other state lies 0.1 meV per Gd lower. That is so slight that parallel spins are shown by convention. The list leaves out further states, from 0.0 up."]}}